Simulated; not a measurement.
{"material": "MoNi₃ on InGaAs₂(001)", "family": "metallic compounds on III–V and II–VI semiconductors", "design": {"semiconductor": "InGaAs2", "face": "(001)", "contact": "MoNi3"}, "name": "MoNi₃ on InGaAs₂(001)", "semiconductor": "InGaAs2", "semiconductor_face": "(001)", "contact": "MoNi3", "contact_structure": "relaxed from COD 1522820", "contact_space_group": "Pmmn", "spin": "none, so any magnetic order is left out", "terminating_element": null, "segregated_element": null, "method": "Periodic cells of alternating semiconductor and contact, each with two interfaces and its own orientation of the contact, which takes the strain. The learned potential PET-MAD chose each cell's endings and arrangement. Our DFT code then relaxed all but the semiconductor's middle in r²SCAN (PAW, 480 eV). A barrier joins r²SCAN's Fermi level to the bulk's HSE06 band edges through the electrostatic potential in that middle, with spin–orbit coupling in the valence edge. It and the interface energy are means of the cell's two interfaces. The interface energy is against the bulk semiconductor and the strained contact, whose strain energy is the learned potential's, at the chemical potentials given, which are in the middle of any range that is left free, and against the pure element for any added atoms. That with no reservoir has each cell at the potentials that favour it least, of those that the two crystals allow with the difference between the two mixed elements held as given. A relaxation has settled once its forces are under 0.12 eV/Å and the next step promises under 0.03 eV, or once they are under 0.35 eV/Å and two steps have gained under 0.03 eV.", "check_against_measurements": {"summary": "This method failed its comparison with measurements on such contacts. Against 47 published barriers of cleanly laid contacts on III–V crystals, nearly all pure metals and two on an antimony-covered face, it was 0.30 eV off (root mean square), and 0.19 eV too low on average. The difference between two contacts on one crystal was 0.22 eV off, which is worse than the 0.17 eV of predicting none, though the difference between two semiconductors under one metal did beat that. These compounds, the ordered alloys and interface energies are unchecked. So these values are this method's, and aren't known to be a real contact's.", "properties": {}}, "notes": ["with one cell, the barrier is that of the arrangement found, and another search could give a different one", "arsenic's chemical potential is against its layers as r²SCAN relaxed them, which lie much further apart than in grey arsenic", "every interface is clean and at 0 K; the search lets the outer 3 to 4 Å of each crystal mix, which for a reactive metal can take up most or all of the contact, as that may be only 11 Å thick", "the search is short and can miss the lowest arrangement, and the barriers have no image lowering or band bending", "the k-mesh is shifted to leave out the zone's centre, so states at a band's very edge aren't sampled; a negative barrier means that the Fermi level lies in the band, and its size is rough", "VASP supplied the band edges' small steps from the k-mesh to the true extrema, and the spin–orbit shift", "the two mixed elements' chemical potentials differ as the energies of formation of InAs and GaAs do, or as nearly as the contact allows", "InGaAs₂ is an ordered crystal, which stands for the alloy with equal parts"], "caution": "Some of these results are doubtful; see the notes after them.", "electron_barrier_eV": 0.08, "hole_barrier_eV": 0.44, "hse06_band_gap_eV": 0.52, "interface_energy_J_per_m2": 0.88, "interface_energy_with_no_reservoir_J_per_m2": 1.1, "values_are": "means over the cells", "cells_without_a_result": 0, "barrier_standard_error_eV": 0.14, "barrier_standard_error_is": "from the 0.14 eV by which such a contact's cells usually scatter", "chemical_potentials_against_the_elements_eV": {"In": -0.36, "Ga": -0.49, "As": -0.36, "Mo": -0.11, "Ni": -0.04}, "cells": [{"contact_face": "(111)", "contact_strains_percent": [1.1, -4.0], "area_angstrom2": 69.0, "formula": "As36Ga16In16Mo16Ni60", "electron_barrier_eV": 0.08, "hole_barrier_eV": 0.44, "interface_energy_J_per_m2": 0.88, "k_mesh": [4, 2, 1], "largest_force_eV_per_angstrom": 0.056, "relaxation_settled": true, "thickest_mixed_layer_angstrom": 1.4, "contact_atoms": 76, "contact_atoms_over_3.6_angstrom_from_the_semiconductors": 38, "structure_from_the_learned_potential": {"lattice_angstrom": [[4.154, 4.154, 0.0], [-8.308, 8.308, 0.0], [3.06, 0.999, 36.578]], "species": ["Mo", "Mo", "Ni", "Ni", "Ni", "Ni", "Mo", "Mo", "Ni", "Ni", "Ni", "Ni", "Ni", "Ni", "Ni", "Ni", "As", "As", "Ni", "Ni", "As", "As", "Ni", "In", "In", "In", "In", "As", "As", "As", "As", "Ga", "Ga", "Ga", "Ga", "As", "As", "As", "As", "In", "In", "In", "In", "As", "As", "As", "As", "Ga", "Ga", "Ga", "Ga", "As", "As", "As", "As", "In", "In", "In", "In", "As", "As", "As", "As", "Ga", "Ga", "Ga", "Ga", "As", "As", "As", "As", "In", "In", "In", "In", "As", "As", "As", "As", "Ga", "Ga", "Ga", "Ga", "As", "Ni", "As", "As", "As", "Ni", "Ni", "Ni", "Ni", "Ni", "Ni", "Ni", "Ni", "Mo", "Mo", "Ni", "Ni", "Ni", "Ni", "Mo", "Mo", "Ni", "Ni", "Ni", "Ni", "Ni", "Ni", "Ni", "Ni", "Mo", "Mo", "Ni", "Ni", "Ni", "Ni", "Mo", "Mo", "Ni", "Ni", "Ni", "Ni", "Ni", "Ni", "Ni", "Ni", "Mo", "Mo", "Ni", "Ni", "Ni", "Ni", "Mo", "Mo", "Ni", "Ni", "Ni", "Ni", "Ni", "Ni", "Ni", "Ni"], "cartesian_positions_angstrom": [[-3.413, 11.117, -14.853], [-1.365, 4.892, -14.746], [1.156, 5.201, -14.678], [-5.046, 7.278, -14.624], [-3.131, 8.786, -14.177], [-1.084, 2.529, -14.192], [1.394, 2.831, -13.938], [-4.779, 4.912, -13.834], [3.345, 4.297, -13.637], [-2.841, 6.35, -13.444], [-6.634, 8.78, -13.366], [-0.333, 6.636, -13.239], [-4.765, 10.29, -12.832], [-2.464, 3.853, -12.605], [-0.088, 4.219, -12.576], [-6.34, 6.409, -12.563], [1.735, 5.597, -12.43], [-4.602, 8.032, -12.42], [-0.035, 1.848, -12.021], [-2.367, 8.164, -11.887], [-3.817, 12.045, -11.62], [-0.215, 8.252, -11.384], [-4.027, 6.312, -11.086], [-1.543, 5.727, -10.844], [2.067, 2.304, -10.635], [-2.231, 10.104, -9.963], [-1.896, 2.675, -10.014], [-4.008, 6.263, -8.733], [0.221, 2.126, -8.638], [0.033, 6.209, -8.708], [-4.396, 10.337, -8.621], [-0.02, 8.324, -7.361], [-4.193, 8.269, -7.274], [-0.004, -0.013, -7.306], [0.059, 4.197, -7.25], [-2.079, 8.316, -5.946], [-6.254, 8.287, -5.917], [2.112, 4.17, -5.902], [-2.082, 4.152, -5.955], [-2.077, 6.231, -4.323], [-6.231, 6.231, -4.323], [2.077, 2.077, -4.323], [2.077, 6.231, -4.323], [0.0, 6.231, -2.726], [-4.154, 6.231, -2.726], [-4.154, 10.385, -2.726], [0.0, 2.077, -2.726], [0.0, 8.308, -1.363], [-4.154, 8.308, -1.363], [0.0, 0.0, -1.363], [0.0, 4.154, -1.363], [-2.077, 8.308, 0.0], [-6.231, 8.308, 0.0], [2.077, 4.154, 0.0], [-2.077, 4.154, 0.0], [-2.077, 6.231, 1.597], [-6.231, 6.231, 1.597], [2.077, 2.077, 1.597], [2.077, 6.231, 1.597], [0.0, 6.231, 3.195], [-4.154, 6.231, 3.195], [-4.154, 10.385, 3.195], [0.0, 2.077, 3.195], [0.0, 8.308, 4.557], [-4.154, 8.308, 4.557], [0.0, 0.0, 4.557], [0.0, 4.154, 4.557], [-2.078, 8.281, 5.882], [-6.237, 8.371, 5.934], [2.089, 4.213, 5.94], [-2.077, 4.042, 5.965], [-2.096, 6.179, 7.428], [-2.16, 10.379, 7.411], [-6.126, 10.483, 7.547], [-1.973, 2.015, 7.727], [-4.219, 6.303, 8.977], [-0.123, 6.137, 9.147], [-4.079, 10.344, 9.181], [0.21, 2.061, 9.279], [-0.4, 8.348, 10.09], [-7.37, 8.217, 10.424], [-4.63, 8.247, 10.477], [-0.325, 4.666, 11.247], [2.257, 5.378, 11.525], [0.128, 2.317, 11.654], [-2.348, 8.412, 11.781], [-5.886, 10.705, 12.292], [-3.587, 4.661, 12.328], [-5.866, 8.38, 12.508], [-1.851, 6.136, 12.566], [-4.208, 12.313, 12.566], [0.6, 6.457, 12.824], [-1.571, 3.715, 13.162], [-3.821, 9.875, 13.125], [-5.497, 5.957, 13.265], [0.852, 3.993, 13.416], [-3.639, 7.476, 13.77], [2.766, 5.516, 13.993], [1.063, 1.588, 14.074], [-1.01, 7.853, 14.082], [2.972, 3.079, 14.561], [-3.216, 5.139, 14.572], [-6.962, 7.495, 14.624], [-0.687, 5.485, 14.727], [-5.056, 9.001, 15.117], [1.232, 6.974, 15.23], [-2.594, 9.267, 15.322], [-0.438, 3.11, 15.412], [1.45, 4.55, 15.866], [-4.84, 6.582, 15.786], [-0.195, 0.642, 16.083], [-2.349, 6.897, 15.984], [1.7, 2.131, 16.516], [-0.416, 8.361, 16.511], [-4.1, 10.745, 16.668], [-2.021, 4.554, 16.724], [-6.346, 8.05, 17.115], [-0.111, 5.993, 17.17], [-3.841, 8.374, 17.311], [-1.743, 2.166, 17.372], [-1.911, 9.851, 17.793], [0.179, 3.634, 17.835], [2.666, 3.913, 18.026], [-3.572, 5.987, 18.009], [0.409, 1.21, 18.479], [-1.674, 7.436, 18.471], [-5.411, 9.794, 18.653], [-3.336, 3.572, 18.699], [-3.481, 11.271, 19.111], [-1.406, 5.045, 19.167], [-5.122, 7.441, 19.318], [1.107, 5.373, 19.364], [-3.207, 8.889, 19.765], [-1.153, 2.672, 19.814], [-4.842, 5.067, 19.982], [1.371, 2.994, 19.976], [-2.9, 6.536, 20.471], [3.302, 4.459, 20.457], [-6.677, 8.893, 20.614], [-0.427, 6.825, 20.699], [-4.76, 10.378, 21.058], [-2.678, 4.146, 21.173], [-6.445, 6.493, 21.285], [-0.227, 4.424, 21.349]]}, "structure_relaxed_in_r2scan": {"lattice_angstrom": [[4.154, 4.154, 0.0], [-8.308, 8.308, 0.0], [3.058, 0.999, 36.588]], "species": ["Mo", "Mo", "Ni", "Ni", "Ni", "Ni", "Mo", "Mo", "Ni", "Ni", "Ni", "Ni", "Ni", "Ni", "Ni", "Ni", "As", "As", "Ni", "Ni", "As", "As", "Ni", "In", "In", "In", "In", "As", "As", "As", "As", "Ga", "Ga", "Ga", "Ga", "As", "As", "As", "As", "In", "In", "In", "In", "As", "As", "As", "As", "Ga", "Ga", "Ga", "Ga", "As", "As", "As", "As", "In", "In", "In", "In", "As", "As", "As", "As", "Ga", "Ga", "Ga", "Ga", "As", "As", "As", "As", "In", "In", "In", "In", "As", "As", "As", "As", "Ga", "Ga", "Ga", "Ga", "As", "Ni", "As", "As", "As", "Ni", "Ni", "Ni", "Ni", "Ni", "Ni", "Ni", "Ni", "Mo", "Mo", "Ni", "Ni", "Ni", "Ni", "Mo", "Mo", "Ni", "Ni", "Ni", "Ni", "Ni", "Ni", "Ni", "Ni", "Mo", "Mo", "Ni", "Ni", "Ni", "Ni", "Mo", "Mo", "Ni", "Ni", "Ni", "Ni", "Ni", "Ni", "Ni", "Ni", "Mo", "Mo", "Ni", "Ni", "Ni", "Ni", "Mo", "Mo", "Ni", "Ni", "Ni", "Ni", "Ni", "Ni", "Ni", "Ni"], "cartesian_positions_angstrom": [[-3.378, 11.146, -14.871], [-1.338, 4.904, -14.755], [1.166, 5.211, -14.684], [-5.022, 7.285, -14.64], [-3.117, 8.809, -14.19], [-1.066, 2.546, -14.208], [1.418, 2.843, -13.894], [-4.749, 4.913, -13.85], [3.376, 4.301, -13.656], [-2.812, 6.344, -13.424], [-6.596, 8.8, -13.363], [-0.308, 6.661, -13.253], [-4.712, 10.291, -12.876], [-2.427, 3.84, -12.611], [-0.09, 4.24, -12.575], [-6.317, 6.414, -12.587], [1.746, 5.561, -12.435], [-4.567, 8.042, -12.429], [-0.068, 1.879, -12.026], [-2.298, 8.199, -11.915], [-3.808, 12.061, -11.651], [-0.135, 8.257, -11.343], [-4.064, 6.348, -11.058], [-1.56, 5.776, -10.875], [2.042, 2.343, -10.688], [-2.273, 10.055, -9.995], [-1.911, 2.633, -10.027], [-4.048, 6.251, -8.714], [0.203, 2.128, -8.604], [0.01, 6.169, -8.692], [-4.423, 10.332, -8.622], [-0.046, 8.309, -7.367], [-4.206, 8.266, -7.27], [-0.021, -0.011, -7.306], [0.037, 4.172, -7.221], [-2.094, 8.315, -5.936], [-6.27, 8.285, -5.915], [2.103, 4.167, -5.889], [-2.109, 4.148, -5.942], [-2.077, 6.231, -4.323], [-6.231, 6.231, -4.323], [2.077, 2.077, -4.323], [2.077, 6.231, -4.323], [0.0, 6.231, -2.726], [-4.154, 6.231, -2.726], [-4.154, 10.385, -2.726], [0.0, 2.077, -2.726], [0.0, 8.308, -1.363], [-4.154, 8.308, -1.363], [0.0, 0.0, -1.363], [0.0, 4.154, -1.363], [-2.077, 8.308, 0.0], [-6.231, 8.308, 0.0], [2.077, 4.154, 0.0], [-2.077, 4.154, 0.0], [-2.077, 6.231, 1.597], [-6.231, 6.231, 1.597], [2.077, 2.077, 1.597], [2.077, 6.231, 1.597], [0.0, 6.231, 3.195], [-4.154, 6.231, 3.195], [-4.154, 10.385, 3.195], [0.0, 2.077, 3.195], [0.0, 8.308, 4.557], [-4.154, 8.308, 4.557], [0.0, 0.0, 4.557], [0.0, 4.154, 4.557], [-2.076, 8.288, 5.875], [-6.238, 8.377, 5.924], [2.088, 4.213, 5.928], [-2.082, 4.045, 5.956], [-2.082, 6.188, 7.425], [-2.148, 10.384, 7.411], [-6.129, 10.488, 7.554], [-1.984, 2.012, 7.713], [-4.204, 6.314, 8.972], [-0.113, 6.128, 9.15], [-4.068, 10.354, 9.185], [0.184, 2.058, 9.251], [-0.414, 8.357, 10.089], [-7.385, 8.251, 10.395], [-4.662, 8.258, 10.479], [-0.347, 4.666, 11.263], [2.245, 5.351, 11.518], [0.104, 2.318, 11.632], [-2.322, 8.423, 11.819], [-5.908, 10.718, 12.278], [-3.616, 4.67, 12.33], [-5.916, 8.389, 12.488], [-1.866, 6.125, 12.576], [-4.224, 12.314, 12.548], [0.589, 6.44, 12.806], [-1.602, 3.715, 13.182], [-3.851, 9.86, 13.116], [-5.536, 5.973, 13.257], [0.835, 3.981, 13.4], [-3.662, 7.467, 13.774], [2.746, 5.507, 13.991], [1.053, 1.562, 14.054], [-1.012, 7.842, 14.061], [2.967, 3.074, 14.551], [-3.215, 5.144, 14.574], [-6.961, 7.485, 14.643], [-0.689, 5.469, 14.732], [-5.067, 9.012, 15.128], [1.226, 6.988, 15.212], [-2.589, 9.251, 15.323], [-0.423, 3.084, 15.408], [1.445, 4.558, 15.855], [-4.836, 6.588, 15.794], [-0.197, 0.634, 16.085], [-2.345, 6.89, 15.985], [1.694, 2.129, 16.524], [-0.414, 8.36, 16.516], [-4.11, 10.741, 16.678], [-2.022, 4.542, 16.733], [-6.34, 8.046, 17.11], [-0.102, 5.987, 17.153], [-3.829, 8.372, 17.307], [-1.733, 2.158, 17.37], [-1.897, 9.867, 17.796], [0.193, 3.653, 17.837], [2.676, 3.896, 18.025], [-3.559, 5.978, 18.014], [0.408, 1.228, 18.48], [-1.661, 7.446, 18.464], [-5.405, 9.784, 18.656], [-3.332, 3.562, 18.7], [-3.474, 11.281, 19.116], [-1.391, 5.053, 19.174], [-5.107, 7.449, 19.326], [1.117, 5.383, 19.384], [-3.179, 8.894, 19.749], [-1.132, 2.684, 19.808], [-4.823, 5.073, 19.97], [1.398, 2.995, 19.973], [-2.879, 6.546, 20.474], [3.322, 4.468, 20.474], [-6.66, 8.898, 20.612], [-0.409, 6.826, 20.714], [-4.733, 10.412, 21.071], [-2.673, 4.16, 21.178], [-6.425, 6.494, 21.276], [-0.202, 4.42, 21.355]]}}], "notes_on_the_results": {"notes": ["in cell 1 the two interfaces together are rich in the semiconductor's anions, as the search could choose among a face's endings and add atoms; a real contact with fewer to draw on could have another barrier", "at electron barriers under 0.17 eV the Fermi level is inside r²SCAN's own conduction band, whose electrons may hold the barrier up", "the search could add or remove atoms at the chemical potentials given, as if from a reservoir, and the interface energy includes what that gained; had the two crystals been their only source, with pure elements left over or the alloy's proportions shifted, the same cells would give 1.10 J/m², or less if those elements reacted in turn", "along (001) this ordered alloy is a stack of pure planes, and the search tried only three of each face's four endings, so which parent compound's layer meets the contact, and a surplus of up to a plane, may come from that limit or from only a slight preference", "the calculated gap is 0.2 to 0.4 eV narrower than the measured one"]}, "run_times": ["structure search with the learned potential PET-MAD, 4 runs (144 to 214 atoms): 868 to 1,316 s each on 16 vCPUs (AMD EPYC).", "r²SCAN relaxation in our DFT code (144 atoms): 171 s on 16 vCPUs (AMD EPYC).", "r²SCAN single point in our DFT code (144 atoms): 676 s on 16 vCPUs (AMD EPYC)."]}